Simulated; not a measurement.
{"formula": "K5Li2EuF10", "space_group": "Pnma", "property": "refractive index and optical absorption", "method": {"name": "r²SCAN by independent particles, moved to HSE06's gap, without excitons, local fields, phonons or spin–orbit coupling", "program": "dft", "known_error": "We have no test on magnets, and in our tests on 54 other crystals with direct gaps over 1.2 eV, it missed the refractive index measured below the gap by 3% on average."}, "notes": ["Spin–orbit coupling, which is left out, splits a partly filled f shell, and may change the gap and this spectrum markedly.", "The onsets share the error of HSE06's gap. We have no test on trivalent europium, whose empty 4f level may set the gap, and in our tests on three chalcogenides of divalent europium, whose gaps start from 4f levels, HSE06 was 1 to 1.5 eV narrower than the measured gap.", "The remaining notes are on the crystal's structure and ground state.", "r²SCAN puts Eu's filled 4f levels too high, which narrows the gap of a compound of divalent Eu or closes it, and its volume can be 5% too small. It also binds trivalent Eu too weakly, by about 0.6 eV for each Eu atom beyond its usual error, in our test against measurement.", "Beside the open 4f shell of trivalent Ce, Eu or Yb, the gap in r²SCAN usually opens at the 4f levels, and was 4 to 8 times too narrow in our tests on five oxides.", "r²SCAN can choose the wrong magnetic order, or give one to a crystal that really has none."], "caution": "Some of these results are doubtful; see the notes after them.", "values": {"refractive_index_at_long_wavelengths": 1.39, "electronic_permittivity": 1.94, "refractive_index_at_589_nm": 1.4, "birefringence_at_long_wavelengths": 0.001, "birefringence_at_589_nm": 0.001, "abbe_number": 130, "onset_of_direct_absorption_at_1_per_μm_eV": 6.22, "onset_above_band_gap_eV": 1.12, "onset_of_direct_absorption_at_10_per_μm_eV": 11.33, "direct_absorption_at_589_nm_per_μm": 0, "efficiency_of_an_ideal_solar_cell_0.5_μm_thick_by_direct_absorption_percent": 0.0}, "structure": {"cell": {"a": 20.379, "b": 7.722, "c": 6.827}, "sites": [["K", "4c", 0.1378, 0.25, 0.064], ["K", "8d", 0.0431, 0.5218, 0.7471], ["K", "8d", 0.2171, 0.025, 0.5708], ["Li", "4c", 0.0778, 0.25, 0.4713], ["Li", "4c", 0.3269, 0.25, 0.3421], ["Eu", "4c", 0.3929, 0.25, 0.7613], ["F", "4c", 0.1269, 0.25, 0.6887], ["F", "4c", 0.2402, 0.25, 0.2898], ["F", "4c", 0.2819, 0.25, 0.8031], ["F", "4c", 0.3684, 0.25, 0.1038], ["F", "4c", 0.4805, 0.25, 0.5428], ["F", "4c", 0.4913, 0.25, 0.9519], ["F", "8d", 0.0901, 0.0381, 0.3472], ["F", "8d", 0.1469, 0.5747, -0.0012]], "relaxed_in": "r²SCAN", "starting_structure": "a measured one from the Crystallography Open Database"}, "ground_state": {"method": "r²SCAN", "program": "dft", "energy_above_hull_meV_per_atom": 0, "magnetic_order": "ferromagnetic", "kind_of_order_is_decided_in_this_method": false}, "notes_on_the_results": {"notes": ["Every transition is moved up by 4.08 eV, which makes the least direct gap 5.10 eV, as in HSE06. That is also its band gap.", "The transition across r²SCAN's least direct gap, at Γ, is forbidden or nearly so: its Kane energy 2|p|²/m is under 0.01 eV. No transition at that point up to 3.0 eV higher has a mean Kane energy of 1 eV.", "Direct absorption that is under 1 per μm, but can still matter in a thick piece, begins at the least direct gap of 5.10 eV.", "Some polarisation reaches 1 per μm at 5.77 eV, but from 5.82 to 6.12 eV none does, and only at 6.40 eV do they all. By axis, it is first reached at 5.77 eV along a, 6.40 eV along b and 6.20 eV along c. In between, the strongest absorption falls back to 0.00 per μm, at 5.90 eV.", "Up to 12 eV, the mean ε₂, smoothed by 0.1 eV, has peaks of 0.13 at 7.9 eV and 0.41 at 11.4 eV.", "The shift exceeds the gap that it corrects, so the strength of the absorption near the edge is uncertain. Where that absorption is strong, the index is uncertain too, even at long wavelengths. In a magnet one shift for all transitions is crude, and those within an ion's own shell, which colour many such crystals, are missing. r²SCAN misplaces the f levels of Eu, so the transitions from or to them are unreliable.", "A weaker band lies below the main absorption, and the onset at 1 per μm may be either's.", "The remaining notes are on the crystal's structure and ground state.", "Its Eu has a moment of about 6 μB, which marks it as trivalent, or nearly so. The real trivalent ion has no moment in its ground state, since its orbital moment, which is left out here, cancels its spin. r²SCAN also puts its one empty majority-spin 4f level at or just above the Fermi level, which closes any real gap or makes it far too narrow.", "The magnetic order is undecided, since the lowest states are too close to rank with confidence."]}, "run_times": {"this_property": ["HSE06 single point (72 atoms, 9 k-points, spin-polarised): 4.5 min on 32 vCPUs (Intel Xeon).", "r²SCAN single point with independent-particle optics (72 atoms, 48 k-points, 24-point k-mesh for the optics, 560 bands, k·p interpolation between the k-points, spin-polarised): 7.3 min on 16 vCPUs (Intel Xeon).", "r²SCAN single point with independent-particle optics (72 atoms, 48 k-points, 1 k-point for the optics, 140 empty bands, spin-polarised): 17 min on 16 vCPUs (Intel Xeon).", "Together these used 9.0 vCPU-hours."]}}